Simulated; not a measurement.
{"formula": "Ca6Sb2AsP", "space_group": "P2_1/c", "property": "spin–orbit splittings at the band edges", "method": {"name": "r²SCAN with spin–orbit coupling", "program": "dft", "known_error": "In our tests on 11 semiconductors with no atom heavier than tellurium, r²SCAN's split-off energies were typically 5% under the measured ones (in Carrier and Wei, arXiv:cond-mat/0403409), while its gaps are usually too narrow, and its spin splittings have had only one test against measurement (Sakano et al., arXiv:1205.3005)."}, "notes": ["The bands, and so the gap, were made self-consistent with spin–orbit coupling, with no atom moved.", "The crystal has an inversion, which with time reversal keeps every level twofold, so no band's spins are split.", "The remaining notes are on the crystal's structure and ground state.", "The gap in r²SCAN+rVV10 is typically 20 to 30% too narrow, by our tests."], "caution": "Some of these results are doubtful; see the notes after them.", "values": {"r²SCAN_gap_without_the_coupling_eV": 1.47, "r²SCAN_gap_with_the_coupling_eV": 1.4, "valence_top_at": "Γ", "conduction_bottom_at": "Γ", "valence_spin_splitting_meV": 0, "valence_spin_splitting_coefficient_α_eV_Å": 0, "conduction_spin_splitting_meV": 0, "conduction_spin_splitting_coefficient_α_eV_Å": 0}, "structure": {"cell": {"a": 7.446, "b": 7.862, "c": 12.933, "beta": 125.13}, "sites": [["Ca", "4e", 0.1357, 0.1926, 0.4413], ["Ca", "4e", 0.251, 0.6976, 0.4402], ["Ca", "4e", 0.3712, 0.0525, 0.2526], ["Sb", "4e", 0.2296, 0.0696, 0.7498], ["As", "2a", 0, 0, 0], ["P", "2d", 0.5, 0, 0.5]], "relaxed_in": "r²SCAN+rVV10", "starting_structure": "a calculated one from the Alexandria database"}, "ground_state": {"method": "r²SCAN+rVV10", "program": "dft", "energy_above_hull_meV_per_atom": 13, "magnetic_order": "none"}, "notes_on_the_results": {"notes": ["Without the coupling, the valence edge at Γ has three levels within 258 meV. With it, the second pair of levels there lies 119 meV lower than the first, and the third 377 meV lower. The closest fit to one threefold level has a split-off energy of 245 meV. That doesn't count as a value, since without the coupling another level lies only 147 meV beyond them, and may be among those pairs.", "Without the coupling, the conduction edge isn't a threefold level that lies clear of the other bands, so it gets no split-off energy."]}, "run_times": {"this_property": ["r²SCAN single point (20 atoms, 18 k-points): 20 s on 4 vCPUs (AMD EPYC).", "r²SCAN single point (20 atoms, 72 k-points): 15 s on 16 vCPUs (AMD EPYC).", "r²SCAN single point with band energies (20 atoms, 18 k-points, bands at 53 k-points): 15 s on 16 vCPUs (AMD EPYC).", "r²SCAN single point with band energies (20 atoms, 18 k-points, bands at 5 k-points): 20 s on 4 vCPUs (AMD EPYC).", "r²SCAN+SOC single point with band energies (20 atoms, 18 k-points, with a search for the band edges over many further k-points): 35 s on 16 vCPUs (AMD EPYC).", "Together these used 20 vCPU-minutes."]}}